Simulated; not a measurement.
{"formula": "SrZrBi", "space_group": "P4/nmm", "property": "Bader charges", "method": {"name": "r²SCAN+rVV10, with Bader's analysis of the density", "program": "our DFT code", "known_error": "In our tests on over 100 crystals, our DFT code's and VASP's mean charges of an element differed by 0.01 e in the median, and by about 0.3 e at most, in perchlorates, where our DFT code's match a calculation with all the electrons."}, "notes": ["A Bader charge is not an oxidation state: in a salt it's usually smaller, and in an alloy it also counts how the atoms share the space.", "Our own script averages the atoms' charges, and gives any maximum of the density on a bond between two like atoms of a non-metal or metalloid to those atoms.", "Electrons between the atoms, as in an electride, count as an atom's unless the density has a maximum there.", "The values leave out spin–orbit coupling."], "caution": "The crystal's structure or ground state is in some doubt; see the notes after the results.", "structure": {"origin_choice": 2, "cell": {"a": 4.527, "c": 8.867}, "sites": [["Sr", "2c", 0.25, 0.25, 0.3425], ["Zr", "2a", 0.75, 0.25, 0], ["Bi", "2c", 0.25, 0.25, 0.7547]], "relaxed_in": "r²SCAN+rVV10", "starting_structure": "a calculated one from the Alexandria database"}, "values": {"mean_charges_e": {"Sr": 1.3, "Zr": 0.53, "Bi": -1.83}, "mean_basin_volumes_Å3": {"Sr": 21.5, "Zr": 23.4, "Bi": 46.0}}, "ground_state": {"method": "r²SCAN+rVV10", "program": "our DFT code", "energy_above_hull_meV_per_atom": 86, "magnetic_order": "antiferromagnetic", "kind_of_order_is_decided_in_this_method": false}, "notes_on_the_results": {"notes": ["The remaining notes are on the crystal's structure and ground state.", "The magnetic order is undecided, since the lowest states are too close to rank with confidence. Only some starts reach its moments, and DFT often gives such a metal moments that the real one lacks, so this one's may not be real."]}, "run_times": {"this_property": ["Our DFT code, r²SCAN+rVV10 single point with Bader charges (12 atoms, 256 k-points, spin-polarised): 2.2 min on 16 vCPUs (AMD EPYC)."]}}